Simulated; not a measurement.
{"formula": "AcMgTlH", "space_group": "P4/nmm", "property": "Bader charges", "method": {"name": "r²SCAN, with Bader's analysis of the density", "program": "our DFT code", "known_error": "In our tests on over 100 crystals, our DFT code's and VASP's mean charges of an element differed by 0.01 e in the median, and by about 0.3 e at most, in perchlorates, where our DFT code's match a calculation with all the electrons."}, "notes": ["A Bader charge is not an oxidation state: in a salt it's usually smaller, and in an alloy it also counts how the atoms share the space.", "Our own script averages the atoms' charges, and gives any maximum of the density on a bond between two like atoms of a non-metal or metalloid to those atoms.", "Electrons between the atoms, as in an electride, count as an atom's unless the density has a maximum there.", "The values leave out spin–orbit coupling."], "structure": {"origin_choice": 2, "cell": {"a": 4.621, "c": 8.706}, "sites": [["Ac", "2c", 0.25, 0.25, 0.3585], ["Mg", "2a", 0.75, 0.25, 0], ["Tl", "2c", 0.25, 0.25, 0.7892], ["H", "2b", 0.75, 0.25, 0.5]], "relaxed_in": "r²SCAN", "starting_structure": "a calculated one from the Alexandria database"}, "values": {"mean_charges_e": {"Ac": 1.7, "Mg": 1.33, "Tl": -2.3, "H": -0.74}, "mean_basin_volumes_Å3": {"Ac": 27.1, "Mg": 9.3, "Tl": 46.6, "H": 10.0}}, "ground_state": {"method": "r²SCAN", "program": "our DFT code", "energy_above_hull_meV_per_atom": 0, "magnetic_order": "none"}, "run_times": {"this_property": ["Our DFT code, r²SCAN single point with Bader charges (8 atoms, 486 k-points): 26 s on 4 vCPUs (Intel Xeon)."]}}